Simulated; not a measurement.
{"formula": "TiIrPdCu", "space_group": "F-43m", "property": "orbital make-up of the electronic states", "method": {"name": "r²SCAN, with Löwdin's projections of the states", "program": "our DFT code", "known_error": "In our tests on 61 crystals, our DFT code and VASP agreed within 0.05 eV on a centre and 1 point on a share nine times in ten, but another choice of orbitals often changes a share by 10 to 60% of itself, and typically moves a centre by 0.1 eV, or by 0.3 for an early metal's d and 0.7 for a metal's p."}, "notes": ["Our DFT code projects the states on free atoms' orbitals, made orthogonal by Löwdin's method, and our own script averages over energy, so counts and shares are approximate.", "A shell's centre is the mean energy of the middle 80% of its filled states, over all its element's atoms, and its marks are the means around their 10% and 90% points. Its count includes its share of the bonds, so a formally empty shell has one too.", "Energies are from the Fermi level, and states are counted down to −12 eV, or −17 for Ti 3d. A shell may have gaps between its marks, so its centre is a mean and needn't be a level. Weight in a distant band can pull a mark far out, and the centre too.", "Densities of states are of both spins, and are converged to about 5%, except beside narrow peaks and in dips. Those at the Fermi level are averaged over about 0.1 eV, so beside a steep edge they take in its tail.", "The rest of the states lies in shells that aren't named, such as most elements' outer s, or in no orbital, as between the atoms. Most metals' empty p shells aren't projected on, so their neighbours' counts and shares take in part of that weight.", "These states are calculated without spin–orbit coupling, which would split Ir 5d."], "structure": {"cell": {"a": 6.067}, "sites": [["Ti", "4a", 0, 0, 0], ["Ir", "4c", 0.25, 0.25, 0.25], ["Pd", "4d", 0.75, 0.75, 0.75], ["Cu", "4b", 0.5, 0.5, 0.5]], "relaxed_in": "r²SCAN", "starting_structure": "a calculated one from the Alexandria database"}, "values": {"filled_shells": {"Ti 3d": {"electrons_per_atom": 2.7, "centre_eV": -2.93, "lower_mark_eV": -5.4, "upper_mark_eV": -0.7}, "Ir 5d": {"electrons_per_atom": 8.1, "centre_eV": -3.13, "lower_mark_eV": -5.2, "upper_mark_eV": -1.1}, "Pd 4d": {"electrons_per_atom": 9.2, "centre_eV": -3.96, "lower_mark_eV": -5.5, "upper_mark_eV": -1.8}, "Cu 3d": {"electrons_per_atom": 9.7, "centre_eV": -2.7, "lower_mark_eV": -4.5, "upper_mark_eV": -1.3}}, "states_at_the_fermi_level_per_eV_per_atom": 0.26, "mean_states_per_eV_per_atom_in_ranges_from_the_fermi_level": {"−1.5 to 0 eV": 0.88, "−0.3 to 0 eV": 0.16, "0 to 0.3 eV": 0.52, "0 to 1.5 eV": 0.7}, "shares_at_the_fermi_level_percent": {"Ti 3d": 38, "Pd 4d": 16, "Ir 5d": 14, "Cu 3d": 6, "the rest": 27}, "states_at_the_fermi_level_per_eV_per_atom_of_its_element": {"Ti 3d": 0.4, "Ir 5d": 0.14, "Pd 4d": 0.16, "Cu 3d": 0.062}}, "ground_state": {"method": "r²SCAN", "program": "our DFT code", "energy_above_hull_meV_per_atom": 71, "magnetic_order": "none"}, "notes_on_the_results": {"notes": ["Within 1.5 eV of the Fermi level the density of states, per eV and atom and averaged over about 0.1 eV, is highest (2.10) at −1.45 eV. It stays above half of that from −1.58 to −0.83 eV, which reaches beyond those 1.5 eV. Within 1.5 eV of the Fermi level it is lowest (0.14) at −0.20 eV."]}, "run_times": {"this_property": ["Our DFT code, r²SCAN single point with density of states (4 atoms, 10×10×10 k-mesh, 19×19×19 k-mesh for the density of states): 34 s on 4 vCPUs (Intel Xeon)."]}}